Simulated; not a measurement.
{"formula": "Zr2TiAuO", "space_group": "P4/mmm", "property": "electric field gradients and quadrupole couplings", "method": {"name": "r²SCAN", "program": "dft", "known_error": "These runs use the DFT code's usual PAW data, as the ground state did."}, "notes": ["The gradients are for atoms at rest. Vzz is the tensor's principal value of largest size. A coupling is the size of eQVzz/h, for the isotope's tabulated quadrupole moment Q (Stone, IAEA, INDC(NDS)-0833, 2021).", "Spin–orbit coupling is left out, which can move the gradients at and beside Au. In our tests it moved some heavy elements' by next to nothing, and Bi's in Bi₂Se₃ by over half.", "The remaining notes are on the crystal's structure and ground state.", "r²SCAN can give a metal moments that are too large, or that the real one lacks, and can choose the wrong order."], "caution": "Some of these results are doubtful; see the notes after them.", "values": {"sites": {"Zr": {"Vzz_1e21_V_per_m2": -1.89, "asymmetry": 0.48, "isotope": "91Zr", "quadrupole_coupling_size_MHz": 8.05, "highest_NQR_line_MHz": 2.32}, "Ti": {"Vzz_1e21_V_per_m2": -2.33, "asymmetry": 0.59, "isotope": "49Ti", "quadrupole_coupling_size_MHz": 13.9, "highest_NQR_line_MHz": 2.87}, "Au": {"Vzz_1e21_V_per_m2": -7.94, "asymmetry": 0.13, "Vzz_axis": "along c", "isotope": "197Au", "quadrupole_coupling_size_MHz": 105, "highest_NQR_line_MHz": 52.6}, "O": {"Vzz_1e21_V_per_m2": -0.9, "asymmetry": 0.77, "isotope": "17O", "quadrupole_coupling_size_MHz": 0.555, "highest_NQR_line_MHz": 0.152}}}, "structure": {"cell": {"a": 4.467, "c": 4.088}, "sites": [["Zr", "2e", 0, 0.5, 0.5], ["Ti", "1a", 0, 0, 0], ["Au", "1c", 0.5, 0.5, 0], ["O", "1b", 0, 0, 0.5]], "relaxed_in": "r²SCAN", "starting_structure": "a calculated one from the Alexandria database"}, "ground_state": {"method": "r²SCAN", "program": "dft", "energy_above_hull_meV_per_atom": 45, "magnetic_order": "antiferromagnetic"}, "notes_on_the_results": {"notes": ["By Löwdin's projections in the DFT code, Au's d orbitals hold 9.51 electrons, and dxy + dx²−y² − (dxz + dyz)/2 − dz² is 0.00, with z along the axis of Vzz. These counts move charge from anions to cations, so they compare only between sites with like neighbours, and to about 0.03 electron. A positive imbalance makes Vzz more positive, but uneven p orbitals, which aren't counted, often outweigh it.", "The gradient at Au is less sure than the known error says. Those of linear gold(I) were 11 to 38% too small, and those of square-planar gold(III) up to 1.9 mm/s off, most of all where the measured one is near zero.", "At Zr, Ti and O, a coarser mesh of k-points may change the gradient by up to a quarter, or by 0.04 × 10²¹ V/m² where it is small.", "The gradients are those of the magnetic state, whose order, uneven filling of the orbitals or slight distortion can give a site a gradient or an asymmetry that the structure's symmetry forbids. Where it makes a site's atoms differ, the largest is given. Vzz runs from −1.89 to −1.01 at Zr. An NQR line leaves out the hyperfine field of that order, which would split it.", "The remaining notes are on the crystal's structure and ground state.", "In its magnetic order, a distortion strains the crystal by up to 0.2%, which is averaged out in the structure that is given."]}, "run_times": {"this_property": ["r²SCAN single point with electric field gradients (10 atoms, 2,420 k-points, spin-polarised): 1.8 min on 16 vCPUs (Intel Xeon).", "r²SCAN single point with electric field gradients on a coarser k-mesh as a check (10 atoms, 1,134 k-points, spin-polarised): 2.2 min on 16 vCPUs (Intel Xeon).", "r²SCAN single point (10 atoms, 512 k-points, spin-polarised): 35 s on 16 vCPUs (AMD EPYC).", "Together these used 73 vCPU-minutes."]}}